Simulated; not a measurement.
{"material": "amorphous Si₅₈N₄₂ at 2.467 g/cm³", "nominal_atomic_percent": {"N": 42.0, "Si": 58.0}, "how_its_cells_were_made": "Learned potentials (NEPs) cooled 6 melts of about 100 atoms (starting temperature 3300 to 3700 K) at 6 to 26 K/ps, at the stated density. Of several coolings of each, the amorphous one of lowest energy was annealed by the learned potential PET-MAD. The amorphous ones were 6 from NEP89. VASP, in r²SCAN+rVV10 without spin, then relaxed each glass's atoms at 0 K. Springs hindered gas molecules from forming while it was hot. The density is an input. So fast a quench leaves far more dangling bonds than a real film has, and the composition may really crystallise or unmix.", "cell": "Number 2 of 6. One cell's values scatter about the glass's.", "atoms_in_the_cell": {"N": 42, "Si": 58}, "structure": {"method": "A learned potential's quench, last relaxed in r²SCAN+rVV10 by our DFT code.", "cubic_cell_side_angstrom": 11.428, "positions_angstrom": {"N": [[11.18, 6.55, 11.41], [10.62, 3.89, 7.06], [3.78, 5.15, 5.68], [7.89, 8.76, 5.87], [8.97, 2.08, 8.5], [10.58, 8.93, 10.19], [4.15, 3.39, 10.0], [7.37, 0.3, 1.46], [4.95, 0.22, 6.54], [10.65, 3.82, 4.13], [1.18, 5.9, 6.89], [10.43, 4.16, 1.35], [1.67, 3.47, 5.67], [9.31, 1.9, 11.38], [4.06, 2.84, 7.24], [4.77, 0.29, 0.26], [3.3, 9.53, 7.64], [5.84, 10.16, 8.79], [4.73, 7.05, 7.31], [9.66, 1.61, 2.73], [1.64, 5.52, 3.96], [3.57, 0.78, 9.03], [6.39, 6.47, 5.13], [6.84, 10.96, 4.38], [8.67, 6.9, 10.0], [8.46, 11.03, 9.81], [0.73, 2.69, 11.15], [9.34, 1.84, 5.6], [5.15, 9.12, 5.46], [4.5, 2.46, 4.89], [8.1, 4.66, 8.29], [9.98, 10.78, 0.81], [1.71, 3.34, 8.49], [1.98, 5.3, 10.41], [8.28, 4.46, 5.59], [10.62, 4.07, 9.83], [6.82, 2.43, 6.82], [6.75, 1.8, 10.41], [2.8, 7.77, 5.26], [9.54, 10.61, 4.52], [8.0, 11.24, 7.0], [4.26, 11.37, 3.68]], "Si": [[3.32, 0.45, 10.75], [5.23, 1.91, 6.39], [2.09, 6.3, 2.39], [4.41, 10.92, 8.05], [0.99, 3.91, 9.95], [10.18, 0.87, 4.33], [7.12, 4.17, 6.89], [10.96, 5.86, 1.55], [0.92, 4.11, 7.1], [0.28, 7.19, 7.8], [3.77, 5.11, 10.38], [5.23, 10.81, 5.05], [0.87, 9.3, 10.49], [7.37, 8.23, 2.7], [1.87, 2.0, 2.89], [8.09, 10.42, 5.46], [1.53, 1.42, 0.6], [1.06, 0.5, 4.55], [5.64, 8.86, 10.04], [9.65, 3.39, 2.71], [10.35, 9.23, 3.85], [9.76, 3.55, 5.58], [5.3, 5.74, 6.28], [6.62, 6.48, 1.27], [7.62, 10.27, 8.44], [9.27, 9.87, 10.9], [2.7, 8.36, 3.53], [9.4, 7.1, 3.29], [6.8, 10.47, 2.63], [4.24, 10.0, 0.25], [7.73, 5.58, 4.4], [3.96, 8.37, 6.46], [8.38, 1.36, 9.97], [5.47, 3.16, 1.8], [4.38, 9.91, 2.61], [8.31, 1.49, 6.97], [1.01, 3.89, 4.07], [4.14, 1.71, 3.38], [8.5, 8.19, 7.43], [6.19, 1.18, 0.5], [6.55, 8.17, 4.91], [0.99, 10.04, 3.12], [5.2, 6.74, 9.01], [1.51, 6.73, 11.37], [7.43, 4.42, 2.41], [3.42, 3.48, 5.78], [7.68, 7.99, 11.03], [5.88, 3.39, 10.62], [2.31, 6.11, 5.48], [7.68, 6.31, 8.68], [0.35, 10.75, 0.89], [10.39, 7.2, 9.98], [9.61, 3.73, 8.48], [10.5, 3.17, 11.34], [4.33, 5.38, 1.28], [9.09, 0.79, 1.31], [3.32, 2.55, 8.7], [1.68, 9.19, 8.29]]}}, "density": {"method": "It's an input.", "g_per_cm3": 2.47}, "pressure": {"method": "The static pressure at that density, in r²SCAN+rVV10 by our DFT code.", "known_error": "It was within 1.5 GPa of VASP's in 19 films. It depends on the quench, and isn't a prediction of a deposited film's stress.", "gpa": -7.1}, "thermal_conductivity": {"method": "Calculated by the harmonic theory of Allen and Feldman, in r²SCAN+rVV10 without spin, by our plane-wave PAW DFT code. That relaxed the cell's atoms again at its volume, to 0.003 eV/Å, and found its force constants by perturbation theory, at 500 eV and the k-point (¼, ¼, ¼). They were interpolated to 4×4×4 wavevectors, with the long-ranged forces of the Born charges. A mode's diffusivity sums its couplings to the others by the heat flux, and we gave that sum's delta function a Gaussian's standard deviation of 1.4 meV, which is four spacings of the lower half of the modes. The modes have Bose–Einstein statistics, and the structure is frozen at every temperature. Anharmonicity, the long free paths of sound waves, any electrons' heat and a film's interfaces are left out.", "known_error": "It failed its check, and can read far too low. For 17 films of silicon nitride, silicon and carbon at room temperature, it gave a median 0.7 of the measured value, and 0.4 to 1.0 for eight in ten. It told them apart no better than one constant does. Hydrogenated silicon came out at a third of the measured value, and a bulk diamond-like carbon at under a tenth. Three carbon films read 0.8 to 1.5 at room temperature, and 0.4 to 0.9 at 100 K.", "cautions": ["Some of these results are doubtful; see the notes after them."], "at_300_k_w_per_m_k": 0.971, "along_x_y_and_z_at_300_k_w_per_m_k": [0.925, 1.04, 0.949], "by_temperature_w_per_m_k": {"100 K": 0.445, "150 K": 0.659, "200 K": 0.803, "250 K": 0.902, "300 K": 0.971, "400 K": 1.06, "500 K": 1.11, "600 K": 1.14}, "notes_on_the_results": {"cautions": ["In this cell, halving or doubling the Gaussian changes the value at 100 K by 18%."]}}, "dielectric_response": {"method": "Perturbation theory in r²SCAN+rVV10 by our DFT code, on a shifted 2×2×2 mesh, with the ions' part from the harmonic modes at Γ. One soft mode can dominate that part in a cell.", "known_error": "These weren't checked against measurements, and defect levels in a quenched cell's gap can inflate them. In 16 cells the electronic constant was a median 7% above that of a method in VASP, and the static one 11%.", "electronic_dielectric_constant": 8.25, "static_dielectric_constant": 12.2, "mean_born_charges_e": {"N": -2.99, "Si": 2.17}}, "notes_on_the_results": {"remarks": ["The cells that count have small voids, as 2% of their volume lies over 2.5 Å from any atom."]}, "run_times": ["r²SCAN+rVV10 relaxation, perturbation theory with a field and Allen–Feldman sums in our DFT code (100 atoms): 744 s on 16 vCPUs (AMD EPYC)."]}